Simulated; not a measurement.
{"formula": "LaZn2", "space_group": "Fd-3m", "property": "Bader charges", "method": {"name": "r²SCAN, with Bader's analysis of the density", "program": "our DFT code", "known_error": "In our tests on over 100 crystals, our DFT code's and VASP's mean charges of an element differed by 0.01 e in the median, and by about 0.3 e at most, in perchlorates, where our DFT code's match a calculation with all the electrons."}, "notes": ["A Bader charge is not an oxidation state: in a salt it's usually smaller, and in an alloy it also counts how the atoms share the space.", "Our own script averages the atoms' charges, and gives any maximum of the density on a bond between two like atoms of a non-metal or metalloid to those atoms.", "Electrons between the atoms, as in an electride, count as an atom's unless the density has a maximum there."], "caution": "The crystal's structure or ground state is in some doubt; see the notes after the results.", "structure": {"origin_choice": 2, "cell": {"a": 7.941}, "sites": [["La", "8a", 0.125, 0.125, 0.125], ["Zn", "16d", 0.5, 0.5, 0.5]], "relaxed_in": "r²SCAN", "starting_structure": "a calculated one from the Alexandria database"}, "values": {"mean_charges_e": {"La": 1.12, "Zn": -0.56}, "mean_basin_volumes_Å3": {"La": 23.4, "Zn": 19.6}}, "ground_state": {"method": "r²SCAN", "program": "our DFT code", "energy_above_hull_meV_per_atom": 46, "magnetic_order": "none"}, "notes_on_the_results": {"notes": ["The remaining notes are on the crystal's structure and ground state.", "The crystal lies 46 meV per atom above another structure of this formula, one from the Materials Project in space group Imma."]}, "run_times": {"this_property": ["Our DFT code, r²SCAN single point with Bader charges (6 atoms, 9×9×9 k-mesh): 7 s on 4 vCPUs (Intel Xeon)."]}}